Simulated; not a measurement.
{"material": "amorphous SiO₂/largely crystalline HfO₂ with an oxide layer of 75% Ba and 25% Y", "family": "dipole layers between amorphous silica and largely crystalline hafnia", "design": {"dopant": "Ba", "codopant": "Y", "share": 25}, "added_cations_1e14_per_cm2": {"Ba": 5.44, "Y": 1.81}, "method": "Learned potentials made this structure. NEP89 quenched the two films, and PET-MAD relaxed them, and then, with every mass set to 25 u, melted the middle of the stack at 5000 K, held it at 3200 K for 4.5 ps, cooled it to 1400 K in 9 ps and then to 100 K, and relaxed it. r²SCAN at 500 eV (PAW, Γ point, dipole correction) then relaxed it for up to 12 steps, towards 0.12 eV/Å. Atoms tagged 0 stayed where the potentials put them, and those tagged 2 moved as one body. The undoped stacks' and crystalline oxides' values were calculated beforehand in the DFT code, with the same PAW files. A threshold shift is the vacuum step of a blank, which is the same stack with a layer of HfO₂, less this stack's.", "check_against_measurements": "This method missed its check: for six elements, differences between mean shifts were 0.32 V off, where 0.25 was allowed and predicting no change gives 0.44. That supports a large change's direction, and not its size. The other quantities are unchecked. No measured shift was compared for Ba. Measured with Y alone, in other stacks: −0.14 V for 0.1 nm of its oxide, and −0.22 V for 0.7 nm (Zheng et al., IEEE Transactions on Electron Devices, 2022).", "limits": "There is no silicon channel, gate metal or fixed charge, and the layer was put at the interface by hand. The potentials have no explicit long-range electrostatics. PET-MAD's energies favour large dipoles more than r²SCAN's do, so it probably exaggerates differences between layers. The slab's free faces can set its gap. The melt's height is fixed by an assumed volume for each oxide, which the added thickness mostly repeats.", "note": "This is one small glass. Its step scatters from glass to glass by 0.6 to 1.2 V, depending on the layer, so only the mean of many is a prediction. A state's shares are as the DFT code divides it among the atoms, and another division would give other shares.", "zero_of_the_shifts": "The blank only adds HfO₂ to HfO₂, which should shift nothing, yet its vacuum step lies 0.26 ± 0.05 V from that of the stack with no layer, for an unknown cause. So the zero of these shifts is unsure by about that much, and those from the blank were mostly more negative than the measured ones.", "threshold_shift_of_all_cells_V": {"mean": -1.22, "standard_error": 0.086, "cells": 128, "mean_from_the_stack_with_no_layer": -0.955}, "r2SCAN": {"vacuum_step_hafnia_less_silica_eV": 1.041, "slab_gap_eV": 3.09, "highest_filled_state_shares": {"O": 0.95, "Si": 0.0, "Hf": 0.04, "Ba": 0.0, "Y": 0.0}, "lowest_empty_state_shares": {"O": 0.68, "Si": 0.27, "Hf": 0.0, "Ba": 0.04, "Y": 0.0}, "threshold_shift_V": -1.837, "largest_force_left_eV_per_angstrom": 0.972, "dopants": {"Ba": {"effective_coordination_number": 4.45, "oxygen_bond_angstrom": 2.641, "share_of_its_oxygens_on_Si": 0.53, "share_of_its_oxygens_on_Hf": 0.47}, "Y": {"effective_coordination_number": 5.09, "oxygen_bond_angstrom": 2.242, "share_of_its_oxygens_on_Si": 0.67, "share_of_its_oxygens_on_Hf": 0.33}}, "Si_O_Si_bridges": 42, "oxygens_on_one_Si": 12, "O_O_bonds": 0}, "structure_from_the_learned_potentials": {"cell_angstrom": [10.5, 10.5, 30.0], "elements": "O Si O O Si O O O Si O O O Si Si O O Si O O Si Si Si O O O O O O O Si Si O O Si O Si Si O Si O O O O O O O Si O O Si O Si O Si O Si O O O Si O O O Si O O Si Si O O O O O O Hf O O Hf O Hf O Hf O O Hf O O O O O O Hf O O Hf Hf O O Hf O Hf O O O O O O Hf Hf Hf O Hf O Hf Hf O Hf O O O O Hf O O O Hf Hf O O Hf O O O Hf O O Hf O O O Hf O O O O Ba O O Ba O O Ba Y Y O Ba Ba O Ba O O", "tags": "11101001111001111000000001101101110011010000100011111010011010010000101122212222121121212211212111112211211111222112112211221221122212111222122111111111111111111", "positions_angstrom": [[0.182, 9.448, 16.727], [0.707, 9.668, 10.457], [5.85, 5.995, 9.428], [5.727, 4.44, 7.517], [6.539, 4.047, 15.845], [9.86, 3.636, 6.117], [4.069, 10.345, 7.856], [7.464, 7.908, 10.55], [0.295, 2.87, 12.769], [7.149, 3.966, 10.039], [5.722, 7.428, 12.469], [3.89, 1.062, 5.513], [5.192, 7.603, 6.301], [5.468, 0.92, 11.394], [0.918, 6.394, 10.856], [3.055, 6.18, 9.539], [1.576, 6.862, 9.474], [2.062, 2.992, 5.866], [9.553, 6.292, 6.275], [6.739, 4.906, 8.675], [4.602, 10.347, 6.311], [10.162, 10.208, 6.743], [0.714, 2.523, 8.054], [4.682, 3.587, 5.429], [3.867, 2.398, 7.772], [9.647, 6.744, 12.874], [0.23, 2.106, 14.154], [0.279, 1.008, 5.946], [9.062, 2.463, 9.415], [8.511, 8.642, 9.579], [3.622, 2.554, 6.152], [1.458, 8.53, 9.548], [3.917, 0.88, 12.038], [5.999, 8.281, 11.158], [6.201, 0.14, 6.478], [4.479, 6.776, 9.145], [4.878, 9.533, 16.27], [9.32, 2.738, 11.905], [4.22, 1.172, 8.798], [2.918, 1.148, 9.779], [7.399, 4.626, 5.541], [4.439, 8.884, 5.603], [8.222, 4.952, 7.988], [5.248, 6.187, 5.507], [5.485, 1.263, 9.78], [1.017, 6.368, 7.983], [5.783, 4.693, 5.924], [9.318, 7.638, 8.611], [0.551, 4.496, 12.76], [10.366, 5.719, 11.909], [4.257, 8.069, 15.766], [2.42, 1.045, 11.325], [5.01, 10.439, 14.91], [8.778, 4.847, 6.442], [5.96, 9.862, 11.574], [7.301, 9.563, 6.981], [8.658, 9.953, 6.202], [0.575, 0.838, 10.299], [7.104, 4.114, 17.375], [10.303, 7.266, 7.367], [6.378, 1.878, 12.239], [10.142, 0.188, 8.297], [4.367, 7.405, 7.672], [8.662, 3.521, 10.589], [7.586, 9.566, 8.584], [0.325, 8.695, 6.713], [10.347, 1.604, 9.065], [0.586, 2.57, 6.438], [9.286, 5.008, 10.844], [6.732, 8.081, 6.578], [9.635, 9.267, 10.62], [4.747, 8.078, 10.126], [8.748, 9.427, 22.556], [5.249, 6.704, 22.756], [1.75, 8.179, 24.141], [1.774, 5.968, 19.092], [3.491, 1.783, 24.565], [10.496, 0.342, 23.035], [5.242, 4.175, 22.559], [10.496, 5.591, 23.042], [5.282, 0.283, 19.125], [5.251, 8.178, 24.146], [5.37, 2.933, 15.65], [8.73, 0.638, 18.798], [6.997, 0.34, 23.042], [1.589, 3.362, 19.194], [6.995, 1.78, 24.57], [7.065, 0.522, 20.884], [10.499, 9.474, 24.508], [1.747, 6.704, 22.754], [8.778, 8.582, 18.718], [8.758, 7.378, 20.442], [1.745, 1.455, 22.749], [1.652, 2.301, 11.976], [8.743, 2.927, 24.146], [3.443, 4.514, 19.308], [4.731, 8.048, 18.693], [6.324, 9.35, 17.028], [7.266, 4.601, 19.331], [3.498, 3.012, 20.889], [1.743, 2.926, 24.143], [7.002, 9.474, 24.519], [1.751, 9.98, 11.726], [8.756, 5.96, 18.998], [3.498, 7.034, 24.565], [6.866, 3.0, 20.467], [1.719, 0.58, 18.928], [5.186, 7.169, 20.484], [0.056, 9.683, 18.63], [3.464, 9.692, 19.164], [10.495, 1.78, 24.566], [3.497, 5.591, 23.04], [8.748, 6.705, 22.754], [1.696, 7.346, 20.565], [1.859, 1.839, 20.516], [8.746, 1.457, 22.753], [7.086, 9.78, 18.894], [10.48, 1.107, 20.961], [3.501, 9.477, 24.517], [10.5, 7.032, 24.57], [10.475, 5.952, 20.935], [0.061, 4.804, 19.035], [5.254, 9.425, 22.56], [5.247, 1.453, 22.756], [5.412, 5.564, 19.131], [8.75, 8.178, 24.143], [6.996, 5.59, 23.044], [0.002, 8.487, 20.514], [4.614, 2.908, 18.717], [3.496, 0.341, 23.039], [6.986, 4.223, 24.52], [1.753, 9.426, 22.556], [3.443, 0.515, 20.868], [5.243, 2.928, 24.145], [3.472, 8.326, 20.792], [9.131, 3.373, 19.361], [5.143, 1.878, 20.379], [8.737, 4.177, 22.562], [7.0, 7.03, 24.571], [1.743, 4.175, 22.56], [8.617, 1.774, 20.495], [10.488, 4.222, 24.516], [3.492, 4.226, 24.517], [8.221, 0.619, 15.129], [0.124, 4.831, 17.12], [9.865, 9.78, 14.337], [6.884, 8.352, 20.337], [3.538, 5.818, 20.925], [3.825, 8.827, 13.33], [3.679, 10.198, 17.146], [1.793, 8.5, 18.768], [1.537, 6.86, 16.67], [5.116, 6.501, 17.077], [6.535, 1.499, 14.389], [3.498, 5.119, 17.29], [7.315, 5.563, 13.061], [9.451, 2.505, 16.451], [6.144, 5.556, 15.398], [3.214, 2.256, 16.674], [7.684, 3.509, 14.817], [7.071, 5.926, 20.966]]}, "structure_after_r2SCAN": {"cell_angstrom": [10.5, 10.5, 30.0], "elements": "O Si O O Si O O O Si O O O Si Si O O Si O O Si Si Si O O O O O O O Si Si O O Si O Si Si O Si O O O O O O O Si O O Si O Si O Si O Si O O O Si O O O Si O O Si Si O O O O O O Hf O O Hf O Hf O Hf O O Hf O O O O O O Hf O O Hf Hf O O Hf O Hf O O O O O O Hf Hf Hf O Hf O Hf Hf O Hf O O O O Hf O O O Hf Hf O O Hf O O O Hf O O Hf O O O Hf O O O O Ba O O Ba O O Ba Y Y O Ba Ba O Ba O O", "tags": "11101001111001111000000001101101110011010000100011111010011010010000101122212222121121212211212111112211211111222112112211221221122212111222122111111111111111111", "positions_angstrom": [[-1.769, 9.873, 16.288], [0.699, 9.667, 10.434], [5.871, 6.032, 9.371], [5.727, 4.44, 7.517], [4.689, 4.496, 15.377], [9.86, 3.636, 6.117], [4.069, 10.345, 7.856], [7.472, 7.828, 10.503], [0.175, 2.731, 12.67], [7.079, 3.912, 9.964], [5.932, 7.594, 12.635], [3.89, 1.062, 5.513], [5.192, 7.603, 6.301], [5.629, 0.922, 11.296], [0.891, 6.366, 10.853], [3.051, 6.162, 9.526], [1.565, 6.852, 9.475], [2.062, 2.992, 5.866], [9.553, 6.292, 6.275], [6.739, 4.906, 8.675], [4.602, 10.347, 6.311], [10.162, 10.208, 6.743], [0.714, 2.523, 8.054], [4.682, 3.587, 5.429], [3.867, 2.398, 7.772], [9.73, 6.574, 12.975], [-0.24, 2.107, 14.058], [0.279, 1.008, 5.946], [9.046, 2.486, 9.316], [8.501, 8.624, 9.582], [3.622, 2.554, 6.152], [1.421, 8.51, 9.511], [4.064, 0.824, 11.938], [6.071, 8.276, 11.207], [6.201, 0.14, 6.478], [4.479, 6.776, 9.145], [2.956, 9.818, 15.845], [9.248, 2.636, 11.757], [4.22, 1.172, 8.798], [2.928, 1.156, 9.81], [7.399, 4.626, 5.541], [4.439, 8.884, 5.603], [8.222, 4.952, 7.988], [5.248, 6.187, 5.507], [5.529, 1.319, 9.701], [1.017, 6.368, 7.983], [5.783, 4.693, 5.924], [9.318, 7.638, 8.611], [0.562, 4.325, 12.554], [10.314, 5.608, 11.869], [2.408, 8.306, 15.406], [2.505, 0.928, 11.388], [3.324, 10.603, 14.471], [8.778, 4.847, 6.442], [6.217, 9.906, 11.372], [7.301, 9.563, 6.981], [8.658, 9.953, 6.202], [0.523, 0.838, 10.308], [4.845, 4.731, 16.965], [10.303, 7.266, 7.367], [6.36, 1.871, 12.298], [10.142, 0.188, 8.297], [4.367, 7.405, 7.672], [8.581, 3.502, 10.522], [7.586, 9.566, 8.584], [0.325, 8.695, 6.713], [10.347, 1.604, 9.065], [0.586, 2.57, 6.438], [9.23, 4.97, 10.78], [6.732, 8.081, 6.578], [9.627, 9.25, 10.615], [4.736, 7.991, 10.262], [6.676, 9.798, 22.116], [3.176, 7.075, 22.316], [-0.323, 8.55, 23.702], [-0.284, 6.356, 18.586], [1.418, 2.154, 24.125], [8.423, 0.713, 22.595], [3.169, 4.546, 22.119], [8.423, 5.962, 22.602], [3.227, 0.672, 18.689], [3.178, 8.549, 23.706], [3.615, 3.339, 15.008], [6.71, 1.059, 18.397], [4.924, 0.711, 22.603], [-0.561, 3.767, 18.708], [4.922, 2.151, 24.13], [5.025, 0.913, 20.436], [8.426, 9.845, 24.069], [-0.326, 7.075, 22.314], [6.753, 8.997, 18.338], [6.712, 7.753, 20.032], [-0.327, 1.826, 22.31], [1.641, 2.069, 12.157], [6.67, 3.298, 23.706], [1.36, 4.888, 18.876], [2.625, 8.35, 18.264], [4.336, 9.64, 16.712], [5.2, 4.987, 18.952], [1.396, 3.419, 20.428], [-0.329, 3.297, 23.703], [4.929, 9.845, 24.079], [1.826, 9.897, 11.622], [6.664, 6.376, 18.526], [1.426, 7.405, 24.125], [4.815, 3.383, 20.062], [-0.343, 0.961, 18.469], [3.104, 7.562, 20.088], [-1.951, 10.016, 18.207], [1.428, 10.065, 18.711], [8.423, 2.15, 24.126], [1.424, 5.962, 22.6], [6.675, 7.076, 22.315], [-0.338, 7.696, 20.135], [-0.225, 2.232, 20.059], [6.673, 1.828, 22.313], [5.07, 10.189, 18.543], [8.419, 1.505, 20.529], [1.428, 9.847, 24.077], [8.427, 7.403, 24.13], [8.407, 6.301, 20.446], [-2.02, 5.304, 18.466], [3.181, 9.796, 22.12], [3.174, 1.824, 22.316], [3.317, 5.912, 18.827], [6.677, 8.549, 23.703], [4.923, 5.961, 22.604], [-2.028, 8.84, 20.104], [2.618, 3.314, 18.324], [1.423, 0.712, 22.6], [4.914, 4.593, 24.08], [-0.32, 9.796, 22.116], [1.372, 0.921, 20.41], [3.17, 3.299, 23.705], [1.416, 8.744, 20.362], [7.071, 3.802, 18.88], [3.073, 2.263, 19.962], [6.665, 4.548, 22.122], [4.928, 7.401, 24.131], [-0.329, 4.546, 22.12], [6.565, 2.203, 20.093], [8.416, 4.593, 24.076], [1.419, 4.596, 24.077], [6.558, 1.027, 15.088], [-2.017, 5.419, 16.503], [8.342, 10.582, 13.853], [4.815, 8.718, 19.915], [1.408, 6.221, 20.485], [3.405, 7.939, 13.187], [1.718, 10.489, 16.648], [-0.242, 8.87, 18.339], [-0.163, 7.37, 16.18], [3.254, 6.757, 16.768], [4.924, 1.754, 14.136], [1.541, 5.489, 16.85], [7.367, 5.899, 14.04], [7.78, 2.656, 16.464], [4.32, 6.002, 14.831], [1.529, 2.565, 16.153], [6.057, 3.898, 14.784], [5.043, 6.299, 20.533]]}, "run_times": ["melt and quench of 2 cells with the learned potential PET-MAD, 64 runs (161 atoms): 1,936 to 6,638 s each on 4 vCPUs (AMD EPYC, Intel Xeon).", "r²SCAN relaxation, 128 runs (161 atoms): 107 to 960 s each on 16 vCPUs (AMD EPYC, Intel Xeon).", "HSE06 single point, 4 runs (161 atoms): 423 to 945 s each on 16 vCPUs (AMD EPYC, Intel Xeon)."]}